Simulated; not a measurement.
{"series": "Wet etching by H₃PO₄, with 3 further water molecules: Si(OH)₃ bound to N", "what_changes": "the group that leaves", "about": "These values are gathered from the members' own records, and the series may have further members that aren't given here. A pair of members is compared in the methods that have both. The methods disagree on it if two put it in opposite orders, each by more than any stated margin, and it's otherwise too close to tell if one is within that margin. Signs are counted likewise. A percentage is null where the mean size is within the margin. Agreement between methods doesn't show that they're right.", "quantities": [{"quantity": "the free-energy barrier at 25 °C, in kJ/mol, as the largest rise from the separate reactants, their complex or an intermediate", "methods_and_checks": ["Each cluster is a free molecule, whose name gives the bond that breaks after a dash, or as atoms 1 and 2 of its SMILES, and one step's rate isn't a film's etch rate. The functionals' values are def2-TZVPD single points by PySCF 2.15.1, in SMD water unless another continuum is named, on B3LYP-D4's structures, which a learned potential proposed, and with B3LYP-D4's vibrations. Any CCSD(T) is Psi4 1.11's DLPNO, with MP2's correction to the basis limit and ωB97M-V's solvation. The separate reactants are the cluster alone, and the etchant with its waters, each at 1 mol/L but for water, which is pure. Every method's barrier is along the path whose top is the lowest found by ωB97M-V, though it may start from a minimum beside that path, and every method's highest free energy is on that same path, which needn't be the lowest by the other methods. These calculations missed their check against measurements. ωB97M-V's barriers are 13 kJ/mol (17%) off on average for molecules in water, and order 49 of 53 clearly different pairs rightly, but its differences are about as far off as the measured ones are large. Against films' etch rates it's 27 kJ/mol (30%) off for Si, Ge and their compounds, and 44 (54%) too low for metals' oxides. It orders only 24 of 35 clear pairs of films rightly, and wrongly makes nitride faster than silica in dilute HF, and Ge slower than Si in H₂O₂."], "members": [{"member": "Si(OH)₃–NH₂", "note": "Associative.", "ωB97M-V": 26.3, "PBE0-D3(BJ)": 27.2, "r²SCAN-D4": 25.5, "LC-ωPBE-D3(BJ)": 32.2, "CCSD(T)": 28.9, "ωB97M-V in C-PCM": 20.9}, {"member": "Si(OH)₃–NHSiH₃", "note": "Associative.", "ωB97M-V": 42.7, "PBE0-D3(BJ)": 39.0, "r²SCAN-D4": 34.1, "LC-ωPBE-D3(BJ)": 43.8, "CCSD(T)": 49.6, "ωB97M-V in C-PCM": 39.8}, {"member": "Si(OH)₃–N(SiH₃)₂", "note": "Associative.", "ωB97M-V": 72.1, "PBE0-D3(BJ)": 73.6, "r²SCAN-D4": 68.4, "LC-ωPBE-D3(BJ)": 75.2, "ωB97M-V in C-PCM": 70.2}, {"member": "Si(OH)₃–NHSi(NH₂)₃", "note": "Associative.", "ωB97M-V": 51.2, "PBE0-D3(BJ)": 60.8, "LC-ωPBE-D3(BJ)": 51.2, "ωB97M-V in C-PCM": 51.3}, {"member": "Si(OH)₃–NHSi(OH)₃", "note": "Associative.", "ωB97M-V": 34.0, "PBE0-D3(BJ)": 34.1, "r²SCAN-D4": 25.7, "LC-ωPBE-D3(BJ)": 37.1, "ωB97M-V in C-PCM": 32.5}, {"member": "Si(OH)₃–NHSiF₃", "note": "Associative.", "ωB97M-V": 69.7, "PBE0-D3(BJ)": 61.7, "r²SCAN-D4": 55.3, "LC-ωPBE-D3(BJ)": 65.1, "ωB97M-V in C-PCM": 74.2}, {"member": "Si(OH)₃–NHSi(CH₃)₃", "note": "Associative.", "ωB97M-V": 21.8, "PBE0-D3(BJ)": 21.6, "r²SCAN-D4": 17.2, "LC-ωPBE-D3(BJ)": 24.3, "ωB97M-V in C-PCM": 19.1}, {"member": "Si(OH)₃–NHCH₃", "note": "Associative.", "ωB97M-V": 29.5, "PBE0-D3(BJ)": 28.6, "r²SCAN-D4": 28.0, "LC-ωPBE-D3(BJ)": 34.0, "ωB97M-V in C-PCM": 22.9}, {"member": "Si(OH)₃–N(CH₃)₂", "note": "Associative.", "ωB97M-V": 29.5, "PBE0-D3(BJ)": 26.5, "r²SCAN-D4": 27.4, "LC-ωPBE-D3(BJ)": 32.9, "ωB97M-V in C-PCM": 25.8}, {"member": "Si(OH)₃–N(CH₃)SiH₃", "note": "Associative. Its record lists a doubt.", "ωB97M-V": 31.6, "PBE0-D3(BJ)": 31.3, "r²SCAN-D4": 26.7, "LC-ωPBE-D3(BJ)": 32.9, "ωB97M-V in C-PCM": 28.8}, {"member": "Si(OH)₃–NHBH₂", "note": "Direct.", "ωB97M-V": 99.5, "PBE0-D3(BJ)": 101.9, "r²SCAN-D4": 96.5, "LC-ωPBE-D3(BJ)": 102.7, "ωB97M-V in C-PCM": 101.0}]}, {"quantity": "the path's highest free energy above the separate reactants at 25 °C, in kJ/mol", "methods_and_checks": ["Each cluster is a free molecule, whose name gives the bond that breaks after a dash, or as atoms 1 and 2 of its SMILES, and one step's rate isn't a film's etch rate. The functionals' values are def2-TZVPD single points by PySCF 2.15.1, in SMD water unless another continuum is named, on B3LYP-D4's structures, which a learned potential proposed, and with B3LYP-D4's vibrations. Any CCSD(T) is Psi4 1.11's DLPNO, with MP2's correction to the basis limit and ωB97M-V's solvation. The separate reactants are the cluster alone, and the etchant with its waters, each at 1 mol/L but for water, which is pure. Every method's barrier is along the path whose top is the lowest found by ωB97M-V, though it may start from a minimum beside that path, and every method's highest free energy is on that same path, which needn't be the lowest by the other methods. These calculations missed their check against measurements. ωB97M-V's barriers are 13 kJ/mol (17%) off on average for molecules in water, and order 49 of 53 clearly different pairs rightly, but its differences are about as far off as the measured ones are large. Against films' etch rates it's 27 kJ/mol (30%) off for Si, Ge and their compounds, and 44 (54%) too low for metals' oxides. It orders only 24 of 35 clear pairs of films rightly, and wrongly makes nitride faster than silica in dilute HF, and Ge slower than Si in H₂O₂."], "members": [{"member": "Si(OH)₃–NH₂", "ωB97M-V": 2.6, "PBE0-D3(BJ)": -2.5, "r²SCAN-D4": -9.3, "LC-ωPBE-D3(BJ)": 3.3, "CCSD(T)": 8.4, "ωB97M-V in C-PCM": -0.5}, {"member": "Si(OH)₃–NHSiH₃", "ωB97M-V": 42.7, "PBE0-D3(BJ)": 39.0, "r²SCAN-D4": 34.1, "LC-ωPBE-D3(BJ)": 43.8, "CCSD(T)": 49.6, "ωB97M-V in C-PCM": 39.8}, {"member": "Si(OH)₃–N(SiH₃)₂", "ωB97M-V": 72.1, "PBE0-D3(BJ)": 73.6, "r²SCAN-D4": 68.4, "LC-ωPBE-D3(BJ)": 75.2, "ωB97M-V in C-PCM": 70.2}, {"member": "Si(OH)₃–NHSi(NH₂)₃", "ωB97M-V": 33.5, "PBE0-D3(BJ)": 30.5, "LC-ωPBE-D3(BJ)": 30.2, "ωB97M-V in C-PCM": 32.0}, {"member": "Si(OH)₃–NHSi(OH)₃", "ωB97M-V": 34.0, "PBE0-D3(BJ)": 34.1, "r²SCAN-D4": 25.7, "LC-ωPBE-D3(BJ)": 37.1, "ωB97M-V in C-PCM": 32.5}, {"member": "Si(OH)₃–NHSiF₃", "ωB97M-V": 69.7, "PBE0-D3(BJ)": 61.7, "r²SCAN-D4": 55.3, "LC-ωPBE-D3(BJ)": 65.1, "ωB97M-V in C-PCM": 74.2}, {"member": "Si(OH)₃–NHSi(CH₃)₃", "ωB97M-V": 17.9, "PBE0-D3(BJ)": 15.4, "r²SCAN-D4": 9.9, "LC-ωPBE-D3(BJ)": 19.9, "ωB97M-V in C-PCM": 18.0}, {"member": "Si(OH)₃–NHCH₃", "ωB97M-V": -5.4, "PBE0-D3(BJ)": -8.3, "r²SCAN-D4": -16.1, "LC-ωPBE-D3(BJ)": -3.8, "ωB97M-V in C-PCM": -8.7}, {"member": "Si(OH)₃–N(CH₃)₂", "ωB97M-V": -13.0, "PBE0-D3(BJ)": -12.0, "r²SCAN-D4": -19.4, "LC-ωPBE-D3(BJ)": -7.8, "ωB97M-V in C-PCM": -16.5}, {"member": "Si(OH)₃–N(CH₃)SiH₃", "ωB97M-V": 31.6, "PBE0-D3(BJ)": 31.3, "r²SCAN-D4": 26.7, "LC-ωPBE-D3(BJ)": 32.9, "ωB97M-V in C-PCM": 28.8}, {"member": "Si(OH)₃–NHBH₂", "ωB97M-V": 99.5, "PBE0-D3(BJ)": 101.9, "r²SCAN-D4": 96.5, "LC-ωPBE-D3(BJ)": 102.7, "ωB97M-V in C-PCM": 101.0}]}, {"quantity": "the free energy of the whole reaction with the neutral reagent, between separate molecules with no explicit water at 25 °C, in kJ/mol", "methods_and_checks": ["Each cluster is a free molecule, whose name gives the bond that breaks after a dash, or as atoms 1 and 2 of its SMILES, and one step's rate isn't a film's etch rate. The functionals' values are def2-TZVPD single points by PySCF 2.15.1, in SMD water unless another continuum is named, on B3LYP-D4's structures, which a learned potential proposed, and with B3LYP-D4's vibrations. Any CCSD(T) is Psi4 1.11's DLPNO, with MP2's correction to the basis limit and ωB97M-V's solvation. The separate reactants are the cluster alone, and the etchant with its waters, each at 1 mol/L but for water, which is pure.", "Against eight measured equilibria, ωB97M-V's net reactions are 28 kJ/mol (109%) too favourable for the four in which HF replaces a borate's OH, and 6 (47%) off on average for the rest."], "members": [{"member": "Si(OH)₃–NH₂", "ωB97M-V": -37.0, "PBE0-D3(BJ)": -35.3, "r²SCAN-D4": -38.9, "LC-ωPBE-D3(BJ)": -35.6, "CCSD(T)": -39.1, "ωB97M-V in C-PCM": -44.4}, {"member": "Si(OH)₃–NHSiH₃", "ωB97M-V": -30.0, "PBE0-D3(BJ)": -28.2, "r²SCAN-D4": -32.0, "LC-ωPBE-D3(BJ)": -28.0, "CCSD(T)": -30.6, "ωB97M-V in C-PCM": -35.9}, {"member": "Si(OH)₃–N(SiH₃)₂", "ωB97M-V": -32.2, "PBE0-D3(BJ)": -30.3, "r²SCAN-D4": -34.7, "CCSD(T)": -33.6, "ωB97M-V in C-PCM": -36.5}, {"member": "Si(OH)₃–NHSi(NH₂)₃", "ωB97M-V": -25.2, "PBE0-D3(BJ)": -18.2, "r²SCAN-D4": -23.3, "LC-ωPBE-D3(BJ)": -20.7, "CCSD(T)": -26.9, "ωB97M-V in C-PCM": -33.3}, {"member": "Si(OH)₃–NHSi(OH)₃", "ωB97M-V": -34.0, "PBE0-D3(BJ)": -30.3, "r²SCAN-D4": -34.2, "LC-ωPBE-D3(BJ)": -32.1, "CCSD(T)": -34.5, "ωB97M-V in C-PCM": -38.4}, {"member": "Si(OH)₃–NHSiF₃", "ωB97M-V": -37.2, "PBE0-D3(BJ)": -35.9, "r²SCAN-D4": -38.4, "LC-ωPBE-D3(BJ)": -36.6, "CCSD(T)": -38.3, "ωB97M-V in C-PCM": -41.9}, {"member": "Si(OH)₃–NHSi(CH₃)₃", "ωB97M-V": -27.8, "PBE0-D3(BJ)": -25.1, "r²SCAN-D4": -29.9, "LC-ωPBE-D3(BJ)": -24.2, "CCSD(T)": -29.9, "ωB97M-V in C-PCM": -35.7}, {"member": "Si(OH)₃–NHCH₃", "ωB97M-V": -43.8, "PBE0-D3(BJ)": -42.0, "r²SCAN-D4": -46.0, "LC-ωPBE-D3(BJ)": -42.0, "CCSD(T)": -45.4, "ωB97M-V in C-PCM": -45.3}, {"member": "Si(OH)₃–N(CH₃)₂", "ωB97M-V": -55.3, "PBE0-D3(BJ)": -53.9, "r²SCAN-D4": -58.1, "LC-ωPBE-D3(BJ)": -53.1, "CCSD(T)": -56.7, "ωB97M-V in C-PCM": -51.4}, {"member": "Si(OH)₃–N(CH₃)SiH₃", "ωB97M-V": -36.9, "PBE0-D3(BJ)": -36.3, "r²SCAN-D4": -39.8, "LC-ωPBE-D3(BJ)": -35.3, "CCSD(T)": -37.5, "ωB97M-V in C-PCM": -41.7}, {"member": "Si(OH)₃–NHBH₂", "ωB97M-V": -50.0, "PBE0-D3(BJ)": -48.7, "r²SCAN-D4": -52.1, "LC-ωPBE-D3(BJ)": -50.1, "CCSD(T)": -50.2, "ωB97M-V in C-PCM": -55.8}]}]}